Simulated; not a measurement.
{"material": "amorphous SiO₂/largely crystalline HfO₂ with an oxide layer of Ga", "family": "dipole layers between amorphous silica and largely crystalline hafnia", "design": {"dopant": "Ga", "codopant": null, "share": 50}, "added_cations_1e14_per_cm2": {"Ga": 7.26}, "method": "Learned potentials made this structure. NEP89 quenched the two films, and PET-MAD relaxed them, and then, with every mass set to 25 u, melted the middle of the stack at 5000 K, held it at 3200 K for 4.5 ps, cooled it to 1400 K in 9 ps and then to 100 K, and relaxed it. r²SCAN at 500 eV (PAW, Γ point, dipole correction) then relaxed it for up to 12 steps, towards 0.12 eV/Å. Atoms tagged 0 stayed where the potentials put them, and those tagged 2 moved as one body. The undoped stacks' and crystalline oxides' values were calculated beforehand in the DFT code, with the same PAW files. A threshold shift is the vacuum step of a blank, which is the same stack with a layer of HfO₂, less this stack's.", "check_against_measurements": "This method missed its check: for six elements, differences between mean shifts were 0.32 V off, where 0.25 was allowed and predicting no change gives 0.44. That supports a large change's direction, and not its size. The other quantities are unchecked. No measured shift was compared for Ga.", "limits": "There is no silicon channel, gate metal or fixed charge, and the layer was put at the interface by hand. The potentials have no explicit long-range electrostatics. PET-MAD's energies favour large dipoles more than r²SCAN's do, so it probably exaggerates differences between layers. The slab's free faces can set its gap. The melt's height is fixed by an assumed volume for each oxide, which the added thickness mostly repeats.", "note": "This is one small glass. Its step scatters from glass to glass by 0.6 to 1.2 V, depending on the layer, so only the mean of many is a prediction. A state's shares are as the DFT code divides it among the atoms, and another division would give other shares.", "zero_of_the_shifts": "The blank only adds HfO₂ to HfO₂, which should shift nothing, yet its vacuum step lies 0.26 ± 0.05 V from that of the stack with no layer, for an unknown cause. So the zero of these shifts is unsure by about that much, and those from the blank were mostly more negative than the measured ones.", "threshold_shift_of_all_cells_V": {"mean": 0.137, "standard_error": 0.067, "cells": 128, "mean_from_the_stack_with_no_layer": 0.402}, "r2SCAN": {"vacuum_step_hafnia_less_silica_eV": -1.847, "slab_gap_eV": 4.292, "highest_filled_state_shares": {"O": 0.95, "Si": 0.0, "Hf": 0.02, "Ga": 0.02}, "lowest_empty_state_shares": {"O": 0.45, "Si": 0.01, "Hf": 0.45, "Ga": 0.1}, "threshold_shift_V": 0.557, "largest_force_left_eV_per_angstrom": 0.11, "dopants": {"Ga": {"effective_coordination_number": 4.08, "oxygen_bond_angstrom": 1.873, "share_of_its_oxygens_on_Si": 0.35, "share_of_its_oxygens_on_Hf": 0.73}}, "Si_O_Si_bridges": 43, "oxygens_on_one_Si": 10, "O_O_bonds": 0}, "structure_from_the_learned_potentials": {"cell_angstrom": [10.5, 10.5, 29.0], "elements": "O Si O Si O O O Si Si Si Si O O O O O O O Si O O O O O O O O Si Si O O O Si Si Si Si O O O O O Si O Si Si O O Si O O O Si Si Si O O Si O O O O O O O O O O Si Si O O Si O O O Hf Hf O O O O Hf Hf O O Hf O O O Hf Hf O Hf O O O O O O Hf Hf Hf O Hf Hf O O O O O O O O O Hf Hf Hf O O O O Hf Hf O O O Hf O O Hf O Hf Hf O Hf O O O O Hf O O O O O O Ga Ga O O O O O Ga O Ga O Ga O Ga O Ga O Ga", "tags": "00011100100010000111001100100010110000110000111000011111110011111011111012211122112222122111112111222211121111111112222122222211112121212212222211111111111111111111", "positions_angstrom": [[5.39, 8.342, 6.031], [2.246, 3.444, 6.115], [2.34, 6.485, 8.099], [3.602, 8.899, 11.149], [8.952, 5.489, 10.708], [6.482, 9.457, 12.905], [1.194, 2.421, 5.397], [0.856, 8.887, 6.613], [7.679, 4.628, 10.261], [4.861, 2.137, 6.729], [2.404, 6.354, 6.47], [0.125, 1.775, 7.722], [9.873, 9.209, 10.479], [1.341, 10.381, 6.176], [5.27, 7.155, 8.346], [6.27, 3.005, 6.741], [5.158, 4.375, 8.59], [3.052, 3.909, 10.081], [2.063, 1.055, 11.21], [5.898, 6.475, 13.275], [3.773, 2.955, 5.822], [7.704, 4.504, 8.625], [9.062, 9.945, 12.873], [4.151, 4.615, 12.465], [3.962, 6.274, 6.101], [1.108, 8.76, 8.211], [2.533, 8.042, 10.282], [6.443, 4.4, 7.594], [5.823, 9.786, 6.645], [7.312, 9.922, 6.056], [7.67, 0.042, 10.72], [1.628, 7.661, 5.875], [5.721, 5.143, 12.462], [7.692, 2.946, 12.572], [0.986, 2.712, 8.702], [5.941, 8.342, 9.202], [6.418, 5.698, 6.602], [5.719, 9.681, 8.273], [3.218, 10.468, 10.926], [0.808, 0.399, 11.968], [4.353, 1.982, 8.28], [0.433, 1.247, 6.219], [5.031, 0.62, 6.171], [8.786, 10.09, 6.608], [10.38, 9.558, 12.017], [5.087, 8.544, 10.552], [3.694, 8.6, 12.741], [1.553, 7.498, 9.112], [9.752, 8.802, 6.345], [9.444, 0.815, 5.757], [1.853, 4.984, 5.78], [3.632, 3.398, 11.55], [0.018, 5.124, 10.457], [5.4, 2.076, 16.356], [1.022, 3.611, 14.947], [2.659, 2.266, 12.172], [7.584, 10.417, 12.359], [4.935, 2.684, 10.785], [0.121, 3.906, 9.35], [8.699, 10.322, 8.224], [7.548, 8.25, 9.451], [6.34, 5.275, 10.934], [6.544, 3.916, 13.166], [0.509, 6.53, 9.839], [1.577, 1.695, 9.813], [2.088, 3.343, 7.714], [0.678, 4.673, 11.866], [8.488, 9.592, 9.681], [4.354, 3.21, 9.33], [7.927, 3.177, 10.998], [7.342, 1.428, 12.939], [5.295, 6.881, 6.745], [0.788, 7.581, 19.889], [7.711, 0.602, 23.599], [7.382, 9.352, 21.785], [4.5, 5.865, 19.462], [3.519, 9.652, 15.588], [7.72, 7.232, 16.375], [10.151, 0.607, 23.548], [4.854, 9.359, 21.589], [8.996, 3.303, 13.557], [9.289, 6.157, 16.172], [1.02, 4.102, 22.074], [2.46, 4.101, 23.601], [4.901, 7.607, 23.547], [8.856, 5.852, 23.174], [3.539, 0.725, 19.489], [7.71, 4.102, 23.603], [2.133, 2.352, 21.786], [7.349, 0.683, 18.406], [7.123, 7.534, 18.203], [5.615, 1.946, 18.028], [6.917, 4.148, 17.942], [6.04, 0.567, 20.011], [2.46, 0.601, 23.6], [2.614, 2.392, 17.068], [3.034, 5.762, 17.77], [8.839, 9.974, 17.636], [7.383, 2.354, 21.787], [3.605, 5.852, 23.175], [3.606, 9.351, 23.174], [6.27, 4.104, 22.075], [3.4, 9.491, 17.595], [9.997, 6.021, 19.479], [9.929, 9.42, 19.459], [2.132, 9.352, 21.786], [8.395, 4.284, 16.187], [6.166, 4.14, 19.859], [3.732, 3.842, 19.267], [0.276, 4.151, 19.831], [6.207, 9.388, 18.09], [0.823, 0.641, 19.93], [9.753, 1.294, 15.466], [9.96, 8.38, 15.555], [9.944, 2.29, 19.487], [1.019, 0.602, 22.075], [8.856, 2.353, 23.176], [10.151, 4.108, 23.544], [10.105, 2.36, 21.59], [0.272, 6.41, 17.584], [7.711, 7.602, 23.6], [1.02, 7.603, 22.072], [8.856, 9.352, 23.175], [2.46, 7.601, 23.598], [10.104, 9.362, 21.589], [10.104, 5.861, 21.589], [4.672, 9.402, 19.433], [10.356, 6.041, 14.434], [8.738, 0.557, 19.883], [2.027, 7.589, 17.797], [2.133, 5.851, 21.786], [2.003, 0.653, 18.154], [6.27, 7.602, 22.074], [0.338, 1.873, 17.786], [6.269, 0.602, 22.074], [5.058, 3.7, 16.456], [7.383, 5.852, 21.788], [10.151, 7.608, 23.545], [5.897, 7.576, 19.96], [3.605, 2.352, 23.176], [4.855, 2.358, 21.592], [4.9, 4.106, 23.547], [4.901, 0.604, 23.546], [4.854, 5.861, 21.591], [0.719, 8.397, 12.749], [4.983, 8.55, 15.221], [0.746, 7.745, 14.421], [1.0, 2.098, 15.875], [2.157, 7.968, 15.715], [7.003, 1.863, 16.065], [0.852, 9.371, 18.005], [1.539, 0.264, 15.957], [3.452, 7.68, 19.355], [5.367, 8.175, 13.475], [8.186, 2.636, 18.534], [10.097, 10.066, 16.211], [8.715, 7.802, 19.451], [3.362, 3.993, 17.403], [5.798, 5.942, 17.952], [8.53, 2.642, 15.313], [4.488, 0.97, 15.668], [4.662, 2.259, 19.701], [8.333, 5.543, 18.42], [0.157, 4.374, 13.562]]}, "structure_after_r2SCAN": {"cell_angstrom": [10.5, 10.5, 29.0], "elements": "O Si O Si O O O Si Si Si Si O O O O O O O Si O O O O O O O O Si Si O O O Si Si Si Si O O O O O Si O Si Si O O Si O O O Si Si Si O O Si O O O O O O O O O O Si Si O O Si O O O Hf Hf O O O O Hf Hf O O Hf O O O Hf Hf O Hf O O O O O O Hf Hf Hf O Hf Hf O O O O O O O O O Hf Hf Hf O O O O Hf Hf O O O Hf O O Hf O Hf Hf O Hf O O O O Hf O O O O O O Ga Ga O O O O O Ga O Ga O Ga O Ga O Ga O Ga", "tags": "00011100100010000111001100100010110000110000111000011111110011111011111012211122112222122111112111222211121111111112222122222211112121212212222211111111111111111111", "positions_angstrom": [[5.39, 8.342, 6.031], [2.246, 3.444, 6.115], [2.34, 6.485, 8.099], [3.603, 8.9, 11.161], [8.966, 5.381, 10.782], [6.516, 9.358, 12.99], [1.194, 2.421, 5.397], [0.856, 8.887, 6.613], [7.676, 4.601, 10.236], [4.861, 2.137, 6.729], [2.404, 6.354, 6.47], [0.125, 1.775, 7.722], [9.868, 9.241, 10.391], [1.341, 10.381, 6.176], [5.27, 7.155, 8.346], [6.27, 3.005, 6.741], [5.158, 4.375, 8.59], [3.038, 3.916, 10.048], [2.06, 1.051, 11.193], [5.918, 6.397, 13.247], [3.773, 2.955, 5.822], [7.704, 4.504, 8.625], [9.057, 9.905, 12.797], [4.124, 4.62, 12.43], [3.962, 6.274, 6.101], [1.108, 8.76, 8.211], [2.534, 8.028, 10.302], [6.443, 4.4, 7.594], [5.823, 9.786, 6.645], [7.312, 9.922, 6.056], [7.593, -0.048, 10.703], [1.628, 7.661, 5.875], [5.706, 5.088, 12.406], [7.623, 2.843, 12.377], [0.986, 2.712, 8.702], [5.941, 8.342, 9.202], [6.418, 5.698, 6.602], [5.719, 9.681, 8.273], [3.225, 10.466, 10.94], [0.812, 0.376, 11.952], [4.353, 1.982, 8.28], [0.433, 1.247, 6.219], [5.031, 0.62, 6.171], [8.786, 10.09, 6.608], [10.369, 9.548, 11.919], [5.087, 8.536, 10.569], [3.698, 8.664, 12.794], [1.553, 7.498, 9.112], [9.752, 8.802, 6.345], [9.444, 0.815, 5.757], [1.853, 4.984, 5.78], [3.583, 3.408, 11.524], [0.039, 5.128, 10.428], [5.002, 1.822, 15.883], [0.975, 3.431, 14.717], [2.62, 2.27, 12.153], [7.551, 10.327, 12.335], [4.895, 2.678, 10.788], [0.121, 3.906, 9.35], [8.699, 10.322, 8.224], [7.547, 8.212, 9.423], [6.347, 5.269, 10.899], [6.514, 3.815, 13.039], [0.449, 6.556, 9.796], [1.58, 1.676, 9.795], [2.088, 3.343, 7.714], [0.803, 4.68, 11.777], [8.46, 9.57, 9.643], [4.35, 3.21, 9.322], [7.815, 3.07, 10.809], [7.252, 1.352, 12.854], [5.295, 6.881, 6.745], [0.37, 7.378, 19.411], [7.274, 0.4, 23.101], [6.946, 9.15, 21.287], [4.123, 5.614, 18.955], [3.213, 9.379, 15.032], [7.347, 7.068, 15.868], [9.715, 0.405, 23.05], [4.417, 9.156, 21.091], [8.97, 3.143, 13.273], [8.896, 5.964, 15.752], [0.584, 3.9, 21.576], [2.023, 3.899, 23.102], [4.464, 7.405, 23.049], [8.42, 5.65, 22.676], [3.104, 0.461, 19.097], [7.274, 3.9, 23.105], [1.697, 2.15, 21.288], [6.944, 0.489, 17.902], [6.698, 7.337, 17.684], [5.14, 1.649, 17.543], [6.517, 3.949, 17.43], [5.62, 0.387, 19.526], [2.024, 0.399, 23.102], [2.363, 2.055, 16.659], [2.642, 5.511, 17.302], [8.459, 9.807, 17.129], [6.946, 2.152, 21.289], [3.168, 5.65, 22.677], [3.169, 9.149, 22.676], [5.834, 3.902, 21.577], [3.012, 9.287, 17.141], [9.581, 5.825, 18.988], [9.509, 9.223, 18.958], [1.696, 9.15, 21.288], [7.996, 4.067, 15.732], [5.777, 3.999, 19.354], [3.36, 3.599, 18.768], [-0.148, 3.951, 19.351], [5.84, 9.198, 17.651], [0.401, 0.412, 19.442], [9.454, 1.097, 15.06], [9.633, 8.122, 15.154], [9.547, 2.084, 18.986], [0.583, 0.4, 21.577], [8.42, 2.151, 22.678], [9.715, 3.906, 23.046], [9.669, 2.157, 21.092], [-0.097, 6.179, 17.13], [7.275, 7.4, 23.102], [0.584, 7.4, 21.574], [8.419, 9.15, 22.677], [2.024, 7.399, 23.1], [9.668, 9.159, 21.09], [9.668, 5.659, 21.091], [4.27, 9.176, 18.934], [10.081, 5.816, 14.095], [8.321, 0.357, 19.387], [1.668, 7.364, 17.361], [1.696, 5.649, 21.288], [1.645, 0.384, 17.704], [5.834, 7.4, 21.576], [0.018, 1.694, 17.326], [5.833, 0.4, 21.576], [4.69, 3.452, 15.962], [6.947, 5.649, 21.29], [9.715, 7.405, 23.047], [5.495, 7.348, 19.458], [3.169, 2.149, 22.678], [4.419, 2.156, 21.094], [4.464, 3.904, 23.049], [4.465, 0.402, 23.048], [4.418, 5.659, 21.092], [0.69, 8.328, 12.548], [4.769, 8.317, 15.235], [0.475, 7.476, 14.106], [0.717, 1.839, 15.468], [1.9, 7.691, 15.304], [6.648, 1.618, 15.716], [0.446, 9.133, 17.51], [1.212, -0.003, 15.476], [3.062, 7.44, 18.889], [5.42, 8.073, 13.556], [7.785, 2.458, 18.072], [9.757, 9.834, 15.746], [8.302, 7.605, 18.93], [2.972, 3.744, 16.894], [5.4, 5.731, 17.418], [8.197, 2.39, 14.976], [4.166, 0.713, 15.104], [4.221, 1.985, 19.208], [7.941, 5.366, 17.883], [0.082, 4.177, 13.35]]}, "run_times": ["melt and quench of 2 cells with the learned potential PET-MAD, 64 runs (164 atoms): 2,658 to 6,344 s each on 4 vCPUs (AMD EPYC, Intel Xeon).", "r²SCAN relaxation, 128 runs (164 atoms): 89 to 1,094 s each on 16 vCPUs (AMD EPYC, Intel Xeon).", "HSE06 single point, 4 runs (164 atoms): 358 to 728 s each on 16 vCPUs (AMD EPYC, Intel Xeon)."]}